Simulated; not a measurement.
{"formula": "Ba2CdS3", "space_group": "Pnma", "property": "effective masses", "method": {"name": "r²SCAN+rVV10 without spin–orbit coupling or phonons, as the bare bands' conductivity masses, averaged over each edge's carriers at 300 K", "program": "The DFT code and BoltzTraP2 26.3.1", "known_error": "In our tests against HSE06 with spin–orbit coupling, r²SCAN's mean masses were 8% off for the electrons of 12 semiconductors and 13% off for the holes of nine, which were mostly too light."}, "notes": ["A carrier's mass is the harmonic mean over directions.", "The distance to the next band is the least at one k-point, among the states within 0.1 eV of the edge.", "The remaining notes are on the crystal's structure and ground state.", "The gap in r²SCAN+rVV10 is typically 20 to 30% too narrow, by our tests."], "values": {"electron_mass_mₑ": 0.53, "electron_masses_by_direction_mₑ": {"along b": 0.35, "along a": 0.58, "along c": 0.92}, "electron_density_of_states_mass_mₑ": 0.57, "effective_density_of_conduction_states_at_300_K_per_cm3": 1.1e+19, "conduction_bottom_at": "Γ", "distance_to_the_next_conduction_band_eV": 0.03, "hole_mass_mₑ": 1.4, "hole_masses_by_direction_mₑ": {"along c": 0.89, "along a": 1.4, "along b": 3.6}, "hole_density_of_states_mass_mₑ": 1.7, "effective_density_of_valence_states_at_300_K_per_cm3": 5.7e+19, "valence_top_at": "Γ", "distance_to_the_next_valence_band_eV": 0.0}, "structure": {"cell": {"a": 8.924, "b": 4.345, "c": 17.258}, "sites": [["Ba", "4c", 0.0785, 0.25, 0.2145], ["Ba", "4c", 0.2361, 0.25, 0.9578], ["Cd", "4c", 0.1215, 0.25, 0.6311], ["S", "4c", 0.0149, 0.25, 0.4038], ["S", "4c", 0.1847, 0.25, 0.775], ["S", "4c", 0.3803, 0.25, 0.5722]], "relaxed_in": "r²SCAN+rVV10", "starting_structure": "a measured one from the Crystallography Open Database"}, "ground_state": {"method": "r²SCAN+rVV10", "program": "dft", "energy_above_hull_meV_per_atom": 0, "magnetic_order": "none"}, "run_times": {"this_property": ["r²SCAN+rVV10 single point with band energies, 6 runs (24 atoms, 16 k-points): from 16 s (bands at 24 k-points) to 58 s (bands at 320 k-points) on 16 vCPUs (AMD EPYC), summing to 4.0 min.", "BoltzTraP2, band interpolation and Boltzmann transport (24 atoms, 12 bands, 409 irreducible k-points): 9 s on 4 vCPUs (AMD EPYC).", "Together these used 65 vCPU-minutes."]}}